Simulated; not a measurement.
{"formula": "Bi3(TeO6)(BO3)", "space_group": "P6_3", "property": "formation and cohesive energy", "units": {"formation energy": "eV per atom", "cohesive energy": "eV per atom"}, "notes": ["The measured volume is a single paper's, mostly at room temperature, and other papers' can differ from it by 1 or 2%.", "These energies are for 0 K, without zero-point motion, and without spin–orbit coupling unless their method names it.", "The starting structure is a measured one from the Crystallography Open Database, with 28 atoms in the primitive cell.", "A method without structure_from relaxed the crystal itself. Its time sums all of its runs on this crystal, with any search of magnetic orders. A method with structure_from starts from that ground state, whose runs its time leaves out, and so does one with relaxed_again_from, which then relaxes the crystal by its own method. Runs on elements and free atoms, which many crystals share, are mostly left out too. Machines differ, so like runs' times can differ severalfold. K-points are counted before symmetry."], "calculated": {"the local density approximation": [{"method": "LDA", "program": "our DFT code", "notes": ["Its PAW files were made for PBE, and in tests two programs' LDA formation energies typically differed by 0.01 eV per atom, and by 0.02 in oxides."], "values": {"formation energy": -1.725}, "volume_above_measured_percent": -4.1, "vCPU_hours": 0.42, "longest_run": "Our DFT code, LDA single point (28 atoms, 36 k-points, spin-polarised): 70 s on 4 vCPUs (Intel Xeon)"}], "GGAs": [{"method": "BLYP", "program": "our DFT code", "values": {"formation energy": -1.426}, "volume_above_measured_percent": 9.3, "vCPU_hours": 0.22, "longest_run": "Our DFT code, BLYP single point (28 atoms, 112 k-points): 34 s on 4 vCPUs (Intel Xeon)"}, {"method": "PBE", "program": "VASP 6.6.1", "values": {"formation energy": -1.434}, "volume_above_measured_percent": 4.7}, {"method": "PBE", "program": "our DFT code", "values": {"formation energy": -1.428}, "volume_above_measured_percent": 4.7, "vCPU_hours": 0.36, "longest_run": "Our DFT code, PBE single point with band energies (28 atoms, 36 k-points, bands at 23 k-points): 63 s on 4 vCPUs (Intel Xeon)"}, {"method": "PBEsol", "program": "our DFT code", "values": {"formation energy": -1.503}, "volume_above_measured_percent": -0.4, "vCPU_hours": 0.33, "longest_run": "Our DFT code, PBEsol single point (28 atoms, 36 k-points, spin-polarised): 80 s on 4 vCPUs (Intel Xeon)"}, {"method": "PBEsol", "program": "VASP 6.6.1", "values": {"formation energy": -1.508}, "volume_above_measured_percent": -0.4}, {"method": "revPBE", "program": "our DFT code", "values": {"formation energy": -1.293}, "volume_above_measured_percent": 8.6, "vCPU_hours": 0.27, "longest_run": "Our DFT code, revPBE single point (28 atoms, 36 k-points, spin-polarised): 67 s on 4 vCPUs (Intel Xeon)"}, {"method": "RPBE", "program": "our DFT code", "values": {"formation energy": -1.287}, "volume_above_measured_percent": 10.1, "vCPU_hours": 0.28, "longest_run": "Our DFT code, RPBE single point (28 atoms, 36 k-points, spin-polarised): 71 s on 4 vCPUs (Intel Xeon)"}], "GGAs with dispersion forces": [{"method": "BEEF-vdW", "program": "VASP 6.6.1", "values": {"formation energy": -1.457}, "volume_above_measured_percent": 5.7}, {"method": "optB86b-vdW", "program": "VASP 6.6.1", "values": {"formation energy": -1.571}, "volume_above_measured_percent": 0.5}, {"method": "optB88-vdW", "program": "VASP 6.6.1", "values": {"formation energy": -1.614}, "volume_above_measured_percent": 1.6}, {"method": "PBE+D3", "program": "our DFT code", "values": {"formation energy": -1.495}, "volume_above_measured_percent": 1.0, "vCPU_hours": 0.38, "longest_run": "Our DFT code, PBE+D3 single point (28 atoms, 175 k-points): 84 s on 4 vCPUs (Intel Xeon)"}, {"method": "rev-vdW-DF2", "program": "VASP 6.6.1", "values": {"formation energy": -1.557}, "volume_above_measured_percent": 1.0}, {"method": "revPBE+D3", "program": "our DFT code", "values": {"formation energy": -1.425}, "volume_above_measured_percent": 0.7, "vCPU_hours": 0.37, "longest_run": "Our DFT code, revPBE+D3 single point with band energies (28 atoms, 36 k-points, bands at 18 k-points): 57 s on 4 vCPUs (Intel Xeon)"}, {"method": "rVV10", "program": "VASP 6.6.1", "values": {"formation energy": -1.585}, "volume_above_measured_percent": 3.3}, {"method": "vdW-DF-cx", "program": "VASP 6.6.1", "values": {"formation energy": -1.524}, "volume_above_measured_percent": -0.6}, {"method": "vdW-DF2", "program": "VASP 6.6.1", "values": {"formation energy": -1.598}, "volume_above_measured_percent": 8.6}, {"method": "vdW-DF3-opt2", "program": "VASP 6.6.1", "values": {"formation energy": -1.59}, "volume_above_measured_percent": 0.4}], "meta-GGAs": [{"method": "LAK", "program": "VASP 6.6.1", "values": {"formation energy": -1.592}, "volume_above_measured_percent": 3.9}, {"method": "MS2", "program": "VASP 6.6.1", "values": {"formation energy": -1.491}, "volume_above_measured_percent": -0.1}, {"method": "revTPSS", "program": "VASP 6.6.1", "notes": ["In our tests this functional took one or more elements, which it isn't run on, to energies that seem too low by over 0.1 eV per atom. A compound could do the same."], "values": {"formation energy": -1.475}, "volume_above_measured_percent": 0.5}, {"method": "r²SCAN", "program": "our DFT code", "values": {"formation energy": -1.553, "cohesive energy": 4.47}, "volume_above_measured_percent": 0.6, "vCPU_hours": 0.3, "longest_run": "Our DFT code, r²SCAN single point (28 atoms, 36 k-points, spin-polarised): 35 s on 4 vCPUs (AMD EPYC)"}, {"method": "r²SCAN", "program": "VASP 6.6.1", "values": {"formation energy": -1.563, "cohesive energy": 4.46}, "volume_above_measured_percent": 0.5}, {"method": "r²SCAN+D3", "program": "our DFT code", "values": {"formation energy": -1.59}, "volume_above_measured_percent": -1.0, "vCPU_hours": 0.36, "longest_run": "Our DFT code, r²SCAN+D3 relaxation (28 atoms, 36 k-points, 7 steps): 37 s on 16 vCPUs (Intel Xeon)"}, {"method": "r²SCAN+D4", "program": "our DFT code", "values": {"formation energy": -1.602}, "volume_above_measured_percent": -0.8, "vCPU_hours": 0.49, "longest_run": "Our DFT code, r²SCAN+D4 single point (28 atoms, 36 k-points, spin-polarised): 83 s on 4 vCPUs (Intel Xeon)"}, {"method": "r²SCAN+rVV10", "program": "our DFT code", "values": {"formation energy": -1.613, "cohesive energy": 4.62}, "volume_above_measured_percent": -1.4, "vCPU_hours": 0.36, "longest_run": "Our DFT code, r²SCAN+rVV10 relaxation (28 atoms, 36 k-points, 7 steps): 23 s on 16 vCPUs (AMD EPYC)"}, {"method": "SCAN", "program": "VASP 6.6.1", "values": {"formation energy": -1.481}, "volume_above_measured_percent": -0.2}, {"method": "r²SCAN+rVV10, corrected for spin–orbit coupling", "program": "our DFT code", "structure_from": "r²SCAN+rVV10", "spin_orbit_shift_from": {"formation energy": "r²SCAN+rVV10+SOC in our DFT code"}, "values": {"formation energy": -1.5}, "vCPU_hours": 0.34, "longest_run": "Our DFT code, r²SCAN+rVV10+SOC single point with band energies (28 atoms, 36 k-points, bands at 12 k-points): 52 s on 16 vCPUs (AMD EPYC)"}, {"method": "r²SCAN, corrected for spin–orbit coupling", "program": "our DFT code", "structure_from": "r²SCAN", "spin_orbit_shift_from": {"formation energy": "r²SCAN+SOC in our DFT code"}, "values": {"formation energy": -1.439}, "vCPU_hours": 0.34, "longest_run": "Our DFT code, r²SCAN+SOC single point with band energies (28 atoms, 36 k-points, bands at 12 k-points): 41 s on 16 vCPUs (AMD EPYC)"}], "hybrid functionals": [{"method": "B3LYP", "program": "our DFT code", "values": {"formation energy": -1.452}, "volume_above_measured_percent": 5.6, "vCPU_hours": 1.8, "longest_run": "Our DFT code, B3LYP single point with band energies (28 atoms, 36 k-points, bands at 3 k-points): 2.8 min on 16 vCPUs (Intel Xeon)"}, {"method": "HSE06", "program": "our DFT code", "values": {"formation energy": -1.408}, "volume_above_measured_percent": 1.8, "vCPU_hours": 1.6, "longest_run": "Our DFT code, HSE06 relaxation (28 atoms, 12 k-points, 7 steps): 2.0 min on 16 vCPUs (AMD EPYC)"}, {"method": "HSE06", "program": "VASP 6.6.1", "values": {"formation energy": -1.414}, "volume_above_measured_percent": 1.7}, {"method": "HSE06+D3", "program": "our DFT code", "values": {"formation energy": -1.466}, "volume_above_measured_percent": -2.6, "vCPU_hours": 1.6, "longest_run": "Our DFT code, HSE06 single point with band energies (28 atoms, 36 k-points, bands at 4 k-points): 2.5 min on 16 vCPUs (AMD EPYC)"}, {"method": "HSEsol", "program": "our DFT code", "values": {"formation energy": -1.475}, "volume_above_measured_percent": -1.9, "vCPU_hours": 3.4, "longest_run": "Our DFT code, HSEsol relaxation (28 atoms, 12 k-points, 9 steps): 8.6 min on 16 vCPUs (AMD EPYC)"}, {"method": "PBE0", "program": "our DFT code", "values": {"formation energy": -1.42}, "volume_above_measured_percent": 1.6, "vCPU_hours": 1.7, "longest_run": "Our DFT code, PBE0 relaxation (28 atoms, 12 k-points, 7 steps): 3.0 min on 16 vCPUs (Intel Xeon)"}, {"method": "r²SCAN0", "program": "our DFT code", "values": {"formation energy": -1.494}, "volume_above_measured_percent": -0.6, "vCPU_hours": 1.2, "longest_run": "Our DFT code, r²SCAN0 single point with band energies (28 atoms, 36 k-points, bands at 4 k-points): 85 s on 16 vCPUs (AMD EPYC)"}, {"method": "r²SCANh", "program": "our DFT code", "values": {"formation energy": -1.529}, "volume_above_measured_percent": 0.1, "vCPU_hours": 0.98, "longest_run": "Our DFT code, r²SCANh relaxation (28 atoms, 12 k-points, 6 steps): 77 s on 16 vCPUs (AMD EPYC)"}, {"method": "HSE06, corrected for spin–orbit coupling", "program": "our DFT code", "structure_from": "HSE06", "spin_orbit_shift_from": {"formation energy": "r²SCAN+SOC in our DFT code"}, "values": {"formation energy": -1.296}, "vCPU_hours": 2.8, "longest_run": "Our DFT code, HSE06+SOC single point with band energies (28 atoms, 12 k-points, bands at 3 k-points): 4.3 min on 32 vCPUs (AMD EPYC)"}]}, "without_a_value": [{"methods": ["AM05 in VASP"], "why": "It ran, and gave no value of this that we count. Its report says: Elemental O couldn't be calculated in AM05, so there is no formation energy."}, {"methods": ["r²SCAN in ABINIT"]}, {"methods": ["r²SCAN-L in VASP"], "why": "Our set-up doesn't run it."}, {"methods": ["OFR2 in VASP"], "why": "Our set-up doesn't run it."}]}